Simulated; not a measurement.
{"material": "GaN with Mg on 16.7% of the cation sites and Ta on 8.33% of the cation sites, stress-free", "series": ["GaN with 8 Mg on cation sites and 4 X on cation sites, in a cell of 48 formula units, stress-free: the element X changes", "GaN with 2n Mg on cation sites and n Ta on cation sites, in a cell of 48 formula units, stress-free: the number n changes", "GaN with 8 X on cation sites and 4 Ta on cation sites, in a cell of 48 formula units, stress-free: the element X changes"], "method": "Plane-wave PAW DFT in our DFT code, with static nuclei, in a neutral periodic cell of 48 formula units, Ga36Mg8Ta4N48. Structures were searched with the learned potential PET-MAD, which also proposed the steps, and relaxed on r²SCAN+rVV10's forces at the k-point (¼, ¼, ¼). Values in r²SCAN, PBEsol and LDA are each relaxed again in that functional, on its own lattice, and HSE06's are single points on the r²SCAN+rVV10 structures. Energies, gaps and charges are taken on four k-points that include Γ, after a search for lower electronic states, which also tries spin in the main method, and in the others if the gap is narrow. A gap is between the last filled and the first empty level there, a defect's included. The smooth cutoff is centred at 570 eV, or 510 eV in HSE06. The cell's size and c/a are free, and it keeps its hexagonal shape. The cations are in one fixed quasi-random arrangement. Coordinations are Hoppe's effective ones, with their weighted bond lengths. The dopants' and vacancies' sites aren't searched again in the reversed state, so it can differ in energy. Uniform reversal is a climbing elastic band on which the columns of atoms along c are held in step. The atoms are otherwise free. A barrier is its top over the starting state. That top wasn't tested for a second unstable direction, so a lower way may lie beside it. The polarisation is half the charge that a reversal moves along c, by Berry phases. Those phases, and the images' and the reversed state's energies, are at (¼, ¼, ¼). The steepest slope is the field along c at which the band's own path would run downhill throughout. Nothing is relaxed in a field, so it only estimates the intrinsic coercive field. Real films switch by nuclei and moving walls, at lower fields. The free path holds no atoms, and its barrier depends on the cell's size. It was searched with PET-MAD, on which its way between the saddles rests. The other methods have only the saddle that is highest in the main one.", "known_errors": ["The checks against measurements give mean differences, for r²SCAN+rVV10 unless another method is named. Our marks were set beforehand. A value's is in brackets, and changes between compositions or stresses have to be within 50% of their size, with 80% going the right way.", "The polarisation, against the remanent one of AlScN, AlBN, AlYN, AlGdN, GaScN and ZnMgO films: 7% off on 15 values (mark 10%); the changes are 37% off; 6 of 6 go the right way. This met our marks.", "The steepest slope of a uniform reversal's energy against its polarisation, in stress-free cells, against alloy films' coercive fields: 4.0 times as large on 9 values (mark 50%). This missed our marks. In clamped AlScN it's 6 times. Films switch by nuclei and moving walls.", "That slope's relative changes, against those of coercive fields: the changes are 39% off; 12 of 14 go the right way. This met our marks.", "Barriers have no measured values. Other dopants weren't checked, nor the effects of vacancies.", "VASP's r²SCAN+rVV10 differs by 1% on 6 barriers (of 228 meV per formula unit on average).", "In undoped crystals, on 24 barriers (of 409 meV per formula unit on average), the differences from the RPA are 3% for r²SCAN+rVV10, 4% for r²SCAN, 8% for PBEsol, 4% for LDA and 2% for HSE06.", "The free path is searched twice, the second time harder, and the lower sound one is kept. ", "Our DFT code warns that the Berry phases' mesh is coarse, but 2×2×4 k-points changed 7 polarisations by 0.2% at most.", "Another quasi-random arrangement of the dopants changed 12 uniform barriers by 4% on average, and 19 meV per formula unit at most."], "starting_state": {"r²SCAN+rVV10": {"a_A": 3.232, "c_A": 5.204, "c_over_a": 1.61, "mean_u": 0.379, "least_and_most_buckling_of_a_column_A": [0.51, 0.71], "volume_per_cation_site_A3": 23.53, "by_element": {"Ga": {"coordination": 3.9, "bond_A": 1.948, "bader_charge_e": 1.65}, "Mg": {"coordination": 4.0, "bond_A": 2.049, "bader_charge_e": 1.7}, "Ta": {"coordination": 4.0, "bond_A": 1.945, "bader_charge_e": 2.5}, "N": {"coordination": 3.9, "bond_A": 1.964, "bader_charge_e": -1.73}}}, "gap_eV": {"r²SCAN+rVV10": 2.19, "HSE06": 3.03}}, "uniform_reversal": {"by the layered hexagonal structure": {"motion": "Each buckled layer flattens, and buckles the other way.", "barrier_meV_per_formula_unit": {"r²SCAN+rVV10": 318.7, "r²SCAN": 329.5, "PBEsol": 300.5, "LDA": 306.8, "HSE06": 326.1}, "polarisation_uC_per_cm2": {"r²SCAN+rVV10": 129.0, "r²SCAN": 128.5, "PBEsol": 128.6, "LDA": 131.1}, "steepest_slope_as_a_field_there_and_back_MV_per_cm": {"r²SCAN+rVV10": [32.4, 30.9], "r²SCAN": [33.5, 31.7], "PBEsol": [30.5, 29.1], "LDA": [31.3, 29.6]}, "reversed_state's_energy_meV_per_formula_unit": {"r²SCAN+rVV10": 4.6, "r²SCAN": 4.6, "PBEsol": 4.4, "LDA": 4.4}, "r²SCAN+rVV10": {"anions'_mean_travel_against_the_cations_A": 1.26, "effective_charge_of_an_anion_over_that_travel_e": -3.01, "images": {"charge_switched_uC_per_cm2": [0.0, 6.5, 16.3, 31.0, 54.3, 87.4, 126.8, 168.4, 202.6, 226.4, 241.4, 251.3, 258.0], "energy_meV_per_formula_unit": [0.0, 17.2, 62.7, 129.5, 211.9, 287.1, 318.4, 285.0, 210.0, 130.3, 65.5, 21.3, 4.6], "largest_force_left_eV_per_A": 0.07}}, "top": {"r²SCAN+rVV10": {"a_A": 3.386, "c_A": 4.539, "c_over_a": 1.341, "mean_u": 0.4988, "least_and_most_buckling_of_a_column_A": [0.0, 0.01], "volume_per_cation_site_A3": 22.53, "by_element": {"Ga": {"coordination": 3.9, "bond_A": 1.978, "bader_charge_e": 1.7}, "Mg": {"coordination": 4.5, "bond_A": 2.093, "bader_charge_e": 1.71}, "Ta": {"coordination": 4.2, "bond_A": 1.995, "bader_charge_e": 2.55}, "N": {"coordination": 4.0, "bond_A": 1.997, "bader_charge_e": -1.77}}}, "gap_eV": {"r²SCAN+rVV10": 1.59, "HSE06": 2.33}}}}, "lowest_free_path_found": {"search": "PET-MAD relaxed 10 paths, towards 1 reversed state. The one that was kept, by its r²SCAN+rVV10 top, began as the route by the layered hexagonal structure, taken by single columns. It has 18 high summits in PET-MAD, of which r²SCAN+rVV10 refined 1.", "barrier_meV_per_formula_unit": {"r²SCAN+rVV10": 105.1, "r²SCAN": 100.1, "PBEsol": 98.9, "LDA": 104.6, "HSE06": 97.2}, "r²SCAN+rVV10": {"barrier_eV_per_cell": 5.04, "barrier_over_the_lowest_uniform_one": 0.33, "columns_at_the_top": {"under a fifth of the way": 7, "on their way": 1, "over four fifths of the way": 16}}, "top": {"r²SCAN+rVV10": {"a_A": 3.248, "c_A": 5.258, "c_over_a": 1.619, "mean_u": 0.5458, "least_and_most_buckling_of_a_column_A": [-0.72, 0.71], "volume_per_cation_site_A3": 24.02, "by_element": {"Ga": {"coordination": 3.9, "bond_A": 1.944, "bader_charge_e": 1.66}, "Mg": {"coordination": 3.8, "bond_A": 2.043, "bader_charge_e": 1.7}, "Ta": {"coordination": 4.0, "bond_A": 1.945, "bader_charge_e": 2.5}, "N": {"coordination": 3.9, "bond_A": 1.959, "bader_charge_e": -1.74}}}, "gap_eV": {"r²SCAN+rVV10": 2.04, "HSE06": 2.85}}}, "changes": {"from": "GaN, stress-free", "the barrier to uniform reversal by the layered hexagonal structure, in meV per formula unit": {"r²SCAN+rVV10": -171.5, "r²SCAN": -165.9, "PBEsol": -167.6, "LDA": -180.2, "HSE06": -163.6, "methods_agree_on_the_sign": "yes"}, "the barrier on the lowest free path found, in meV per formula unit": {"r²SCAN+rVV10": -21.1, "r²SCAN": -19.9, "PBEsol": -19.6, "LDA": -22.0, "HSE06": -19.2, "methods_agree_on_the_sign": "yes"}, "the polarisation that reverses by the layered hexagonal structure, in μC/cm²": {"r²SCAN+rVV10": -5.2, "r²SCAN": -5.0, "PBEsol": -5.1, "LDA": -5.5, "methods_agree_on_the_sign": "yes"}}, "r²SCAN+rVV10_structure_at_the_top_by_the_layered_hexagonal_structure": {"cell_A": [[10.157, 0.0, 0.0], [0.0, 11.728, 0.0], [0.0, 0.0, 9.078]], "fractional_positions": {"Ga": "0.9991 0.0038 0.9696; 0.1610 0.2528 0.9757; 0.9974 0.1639 0.2230; 0.1630 0.4143 0.2315; 0.9989 0.9979 0.4706; 0.1621 0.2479 0.4631; 0.9935 0.1687 0.7166; 0.1561 0.4160 0.7070; 0.9970 0.4962 0.9782; 0.0032 0.6639 0.2097; 0.1668 0.9236 0.2070; 0.9942 0.4992 0.4610; 0.1569 0.7561 0.4720; 0.9972 0.6612 0.7300; 0.1632 0.9217 0.7334; 0.3328 0.1674 0.2133; 0.5018 0.4116 0.2230; 0.5045 0.2465 0.4646; 0.3329 0.4936 0.9680; 0.5055 0.7506 0.9605; 0.5001 0.9256 0.2112; 0.5069 0.7584 0.4796; 0.5052 0.9227 0.7291; 0.8340 0.2519 0.9785; 0.6680 0.1620 0.2039; 0.6694 0.0002 0.4700; 0.8286 0.2476 0.4619; 0.6720 0.1650 0.7373; 0.8366 0.4147 0.7189; 0.6667 0.4987 0.9556; 0.8383 0.7512 0.9618; 0.8352 0.9193 0.2128; 0.6679 0.4946 0.4848; 0.8402 0.7543 0.4782; 0.6763 0.6665 0.7187; 0.8342 0.9205 0.7276", "Mg": "0.1605 0.7527 0.9680; 0.3317 0.0000 0.9746; 0.5024 0.2527 0.9774; 0.3327 0.9996 0.4651; 0.5026 0.4135 0.7179; 0.3330 0.4921 0.4710; 0.6704 0.9976 0.9705; 0.8333 0.4130 0.2213", "Ta": "0.3327 0.1677 0.7261; 0.3322 0.6666 0.2223; 0.3318 0.6655 0.7179; 0.6713 0.6653 0.2226", "N": "0.0016 0.9999 0.2203; 0.1659 0.2486 0.2191; 0.9986 0.1641 0.4710; 0.1555 0.4124 0.4683; 0.9972 0.0027 0.7185; 0.1606 0.2529 0.7183; 0.9982 0.1701 0.9672; 0.1663 0.4184 0.9688; 0.0067 0.5030 0.2191; 0.1693 0.7510 0.2159; 0.0004 0.6661 0.4693; 0.1589 0.9135 0.4746; 0.9978 0.5002 0.7187; 0.1661 0.7469 0.7228; 0.9926 0.6602 0.9689; 0.1576 0.9211 0.9644; 0.3331 0.0030 0.2190; 0.4986 0.2458 0.2203; 0.3308 0.1762 0.4826; 0.5086 0.4124 0.4611; 0.3348 0.0002 0.7191; 0.5019 0.2405 0.7203; 0.3232 0.1739 0.9553; 0.5000 0.4262 0.9788; 0.3299 0.5021 0.2247; 0.4994 0.7520 0.2207; 0.3342 0.6761 0.4693; 0.5079 0.9151 0.4738; 0.3225 0.5040 0.7141; 0.5065 0.7454 0.7187; 0.3403 0.6628 0.9695; 0.4995 0.9072 0.9653; 0.6671 0.9969 0.2222; 0.8331 0.2410 0.2254; 0.6660 0.1636 0.4710; 0.8313 0.4168 0.4709; 0.6712 0.9994 0.7172; 0.8322 0.2517 0.7130; 0.6759 0.1698 0.9694; 0.8313 0.4169 0.9680; 0.6617 0.5059 0.2189; 0.8393 0.7464 0.2222; 0.6683 0.6676 0.4606; 0.8345 0.9154 0.4632; 0.6745 0.5063 0.7205; 0.8357 0.7522 0.7174; 0.6696 0.6686 0.9797; 0.8425 0.9108 0.9758"}}, "run_times": ["one route's r²SCAN+rVV10 relaxations and elastic bands in our DFT code, with starts and steps from PET-MAD (96 atoms): 702 s on 8 vCPUs (AMD EPYC 9755).", "a search for paths with PET-MAD, and its r²SCAN+rVV10 saddles in our DFT code, 2 runs (96 atoms): 3,198 to 7,741 s each on 16 vCPUs (AMD EPYC 9755).", "r²SCAN+rVV10 single points in our DFT code, with a search for lower electronic states and Bader charges (96 atoms): 955 s on 8 vCPUs (AMD EPYC 9755).", "the phases, bands and saddle relaxed again in r²SCAN, in our DFT code, with steps from PET-MAD (96 atoms): 513 s on 8 vCPUs (AMD EPYC 9755).", "r²SCAN single points in our DFT code, with a search for lower electronic states (96 atoms): 448 s on 8 vCPUs (AMD EPYC 9755).", "the phases, bands and saddle relaxed again in PBEsol, in our DFT code, with steps from PET-MAD (96 atoms): 510 s on 8 vCPUs (AMD EPYC 9755).", "PBEsol single points in our DFT code, with a search for lower electronic states (96 atoms): 110 s on 8 vCPUs (AMD EPYC 9755).", "the phases, bands and saddle relaxed again in LDA, in our DFT code, with steps from PET-MAD (96 atoms): 408 s on 8 vCPUs (AMD EPYC 9755).", "LDA single points in our DFT code, with a search for lower electronic states (96 atoms): 114 s on 8 vCPUs (AMD EPYC 9755).", "HSE06 single points in our DFT code, with a search for lower electronic states (96 atoms): 67 s on one H100.", "r²SCAN+rVV10 single points in our DFT code, with a search for lower electronic states and Berry phases (96 atoms): 698 s on 8 vCPUs (AMD EPYC 9755).", "r²SCAN single points in our DFT code, with a search for lower electronic states and Berry phases (96 atoms): 795 s on 8 vCPUs (Intel Xeon 6975P-C).", "PBEsol single points in our DFT code, with a search for lower electronic states and Berry phases (96 atoms): 227 s on 8 vCPUs (Intel Xeon 6975P-C).", "LDA single points in our DFT code, with a search for lower electronic states and Berry phases (96 atoms): 164 s on 8 vCPUs (AMD EPYC 9755)."]}